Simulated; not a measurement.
{"formula": "Nb2Co3Rh3", "space_group": "Pmmm", "property": "magnetic ordering temperature, exchange couplings and magnons", "method": {"name": "r²SCAN linear response, with a classical Monte Carlo", "program": "The DFT code and UppASD 6.0.2"}, "notes": ["The spins are turned slightly, with all the electrons free to relax, and the energy is mapped on E = −Σ J e·e over pairs of unit vectors, so a positive J favours parallel spins.", "The Curie–Weiss temperature is much rougher than an ordering temperature, and can have the wrong sign where couplings compete.", "A coupling's neighbours are the number of such pairs that an atom of its first site has, on average.", "An element's sites are numbered as they come in the structure.", "The remaining notes are on the crystal's structure and ground state.", "r²SCAN puts the magnetic metals Cr, Fe and Co too low in energy beside many of their compounds, so one that has been made can seem unstable, most of all where that element is among its competing phases.", "r²SCAN can give a metal moments that are too large, or that the real one lacks, and can choose the wrong order."], "caution": "Some of these results are doubtful; see the notes after them.", "structure": {"cell": {"a": 3.716, "b": 3.772, "c": 7.681}, "sites": [["Nb", "2q", 0, 0, 0.2436], ["Co", "1b", 0.5, 0, 0], ["Co", "1e", 0, 0.5, 0], ["Co", "1g", 0, 0.5, 0.5], ["Rh", "1d", 0.5, 0, 0.5], ["Rh", "2t", 0.5, 0.5, 0.2421]], "relaxed_in": "r²SCAN", "starting_structure": "a calculated one from the Alexandria database"}, "values": {"curie_temperature_K": 286, "mean_field_temperature_K": 535, "curie_weiss_temperature_K": 499, "model_keeps_the_order": true, "magnon_bandwidth_meV": 485, "mean_spins_with_what_they_induce_μB": {"Co1": 0.87, "Co2": 1.07, "Co3": 1.46}, "chief_couplings": [{"pair": "Co1–Co2", "distance_Å": 2.65, "neighbours": 4, "J_meV": 26.5}, {"pair": "Co1–Co1", "distance_Å": 3.72, "neighbours": 2, "J_meV": -7.0}, {"pair": "Co1–Co1", "distance_Å": 3.77, "neighbours": 2, "J_meV": 17.0}, {"pair": "Co2–Co2", "distance_Å": 3.72, "neighbours": 2, "J_meV": 26.9}, {"pair": "Co2–Co2", "distance_Å": 3.77, "neighbours": 2, "J_meV": -1.5}, {"pair": "Co3–Co3", "distance_Å": 3.72, "neighbours": 2, "J_meV": 39.7}, {"pair": "Co3–Co3", "distance_Å": 3.77, "neighbours": 2, "J_meV": 10.9}, {"pair": "Co1–Co3", "distance_Å": 4.66, "neighbours": 8, "J_meV": 5.9}, {"pair": "Co2–Co3", "distance_Å": 5.34, "neighbours": 4, "J_meV": -6.3}]}, "ground_state": {"method": "r²SCAN", "program": "dft", "energy_above_hull_meV_per_atom": 28, "magnetic_order": "ferromagnetic"}, "notes_on_the_results": {"notes": ["In this calculation it is a metal. The moments on Nb (0.41 μB) and Rh1 (0.16 μB) count as induced, and not as spins. Induced moments are by Hirshfeld's partitioning.", "All of one atom's couplings add up to: Co1 +140, Co2 +146, Co3 +124 meV. The model fades them out between 12 and 24 Å, and each sum is of the faded ones, though the chief couplings are given whole.", "In the model this order is stable against every small turn, so no spiral, canting or other order lies lower.", "Pairs with the small moments of Co1 and Co2 carry 83% of the couplings. Such moments change their size as they turn, which the model leaves out, so the temperatures are rough. Couplings that oppose this order cancel 31% of those that favour it. The Monte Carlo's figure is sensitive to errors in that share.", "The magnons are from linear spin-wave theory without anisotropy, and the stiffness D of ħω = Dq² is 89 meV Å², the geometric mean of three principal values that run from 57 to 150. That is an exchange stiffness A of 1.1 pJ/m. But the long waves depend too much on distant couplings for that to be given as a value. The higher magnons would be broadened by the electrons' spin flips.", "The response is on a k-mesh of 1,000 points, with a smearing of 0.1 eV.", "A metal's distant couplings converge slowly. In our test on 142 metals of up to 16 atoms, by the force theorem, a k-mesh 1.5 times as fine, with the couplings faded out by 36 Å, changed the mean-field temperature by a median 1%. It changed those stiffnesses and magnon speeds that we would give as values by a median 3%, and one in ten by over 14%, and it reversed the order's stability against small turns in 9 of the metals."]}, "run_times": {"this_property": ["r²SCAN single point (8 atoms, 144 k-points, spin-polarised, light settings): 14 s on 4 vCPUs (Intel Xeon).", "r²SCAN single point with exchange couplings (8 atoms, 1,000 k-points, spin-polarised): 8.9 min on 16 vCPUs (Intel Xeon).", "UppASD, classical Heisenberg Monte Carlo temperature scan with the model's ground state and spin waves (3 spins and 2,393 couplings per cell, supercells of some thousands of spins): 6.2 min on 4 vCPUs (AMD EPYC).", "Together these used 2.8 vCPU-hours."]}}